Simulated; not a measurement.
{"formula": "Ca2PdAu", "space_group": "P2_1/m", "property": "Bader charges", "method": {"name": "r²SCAN, with Bader's analysis of the density", "program": "our DFT code", "known_error": "In our tests on over 100 crystals, our DFT code's and VASP's mean charges of an element differed by 0.01 e in the median, and by about 0.3 e at most, in perchlorates, where our DFT code's match a calculation with all the electrons."}, "notes": ["A Bader charge is not an oxidation state: in a salt it's usually smaller, and in an alloy it also counts how the atoms share the space.", "Our own script averages the atoms' charges, and gives any maximum of the density on a bond between two like atoms of a non-metal or metalloid to those atoms.", "Electrons between the atoms, as in an electride, count as an atom's unless the density has a maximum there.", "The values leave out spin–orbit coupling."], "caution": "The crystal's structure or ground state is in some doubt; see the notes after the results.", "structure": {"cell": {"a": 5.81, "b": 4.469, "c": 7.952, "beta": 110.15}, "sites": [["Ca", "2e", 0.2162, 0.25, 0.4313], ["Ca", "2e", 0.2228, 0.25, 0.9281], ["Pd", "2e", 0.6531, 0.25, 0.2892], ["Au", "2e", 0.6581, 0.25, 0.7887]], "relaxed_in": "r²SCAN", "starting_structure": "a calculated one from the Alexandria database"}, "values": {"mean_charges_e": {"Ca": 1.38, "Pd": -1.36, "Au": -1.39}, "mean_basin_volumes_Å3": {"Ca": 14.7, "Pd": 32.8, "Au": 34.8}}, "ground_state": {"method": "r²SCAN", "program": "our DFT code", "energy_above_hull_meV_per_atom": 0, "magnetic_order": "none"}, "notes_on_the_results": {"notes": ["The remaining notes are on the crystal's structure and ground state.", "Learned potentials relaxed some other structures of this formula and put them higher, and DFT didn't calculate them, so one may still be lower."]}, "run_times": {"this_property": ["Our DFT code, r²SCAN single point with Bader charges (8 atoms, 490 k-points): 12 s on 16 vCPUs (AMD EPYC)."]}}